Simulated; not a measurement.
{"formula": "Rb5LiO2Te", "space_group": "P4/mmm", "property": "point defect", "of": {"defect": "F on O's site"}, "method": {"name": "r²SCAN+rVV10 supercell at one k-point, searched from several starting structures in PBEsol, relaxed in VASP, given its energies by single points in our DFT code, corrected for its size, and set against HSE06's band edges", "program": "VASP 6.6.1 for the supercells' structures, with our DFT code for their energies, our DFT code for the band edges and the permittivity, and pydefect 0.10.1 for the correction", "known_error": "Twenty donors' levels were 0.15 eV from measured ones on average, but the seven deeper than 0.1 eV were 0.4 off and the worst 1.4; formation energies were 0.5 eV off for Schottky and Frenkel pairs, nearly all in halides, and a like calculation of neutral oxygen vacancies was 0.8 eV off. All those tests but the oxygen vacancies' had VASP's energies for the supercells, and not our DFT code's. The cells weren't relaxed again in our DFT code, which would usually change the energies only slightly."}, "notes": ["Charges from +1 to −1 were calculated, in a supercell of 54 atoms whose images lie 12.3 Å apart. There, at one mean-value k-point, away from Γ, VASP relaxed nine defect structures with PBEsol, and then, with r²SCAN+rVV10, the best at each charge that the defect held. A relaxation stops, often at its first step in the second functional, once it is predicted to gain under 4 meV more in the first or 8 meV in the second, and that gain is counted. One that runs out of steps may have up to 50 meV left. The size correction (after Kumagai and Oba) uses a static permittivity of 7.4 to 7.7 by axis.", "Only the nearest neighbours are listed, so longer bonds may be left out.", "The remaining notes are on the crystal's structure and ground state.", "Without spin–orbit coupling, a narrow gap in r²SCAN+rVV10 of a compound of Sb, Te, Hg or Tl can be too wide as well as too narrow."], "caution": "Some of these results are doubtful; see the notes after them.", "values": {"host_band_gap_eV": 1.95, "stable_charges": [1, 0], "further_charges_may_be_stable": true, "transition_levels": [{"charges": "+1/0", "above_valence_band_eV": 1.85, "below_conduction_band_eV": 0.1, "kind": "shallow donor"}], "formation_energy_with_fermi_level_at_valence_band_top_eV": {"+1": -0.99, "0": 0.86}, "formation_energy_with_fermi_level_in_mid_gap_eV": -0.02, "growth_for_these_energies": {"favours_the_defect": "most", "chemical_potentials_from_elements_at_0_K_eV": {"F": -5.9, "O": -3.32}, "in_equilibrium_with": ["the phases into which the crystal would decompose, in its place", "solid Rb₂O from the Materials Project", "solid Rb₆OTe₂ from Alexandria", "solid Rb₉O₂ from the Materials Project", "solid Rb₃TeF from Alexandria"]}}, "structure": {"cell": {"a": 5.541, "c": 9.422}, "sites": [["Rb", "1a", 0, 0, 0], ["Rb", "4i", 0, 0.5, 0.2624], ["Li", "1b", 0, 0, 0.5], ["O", "2g", 0, 0, 0.3127], ["Te", "1c", 0.5, 0.5, 0]], "relaxed_in": "r²SCAN+rVV10", "starting_structure": "a calculated one from the Alexandria database"}, "ground_state": {"method": "r²SCAN+rVV10", "program": "our DFT code", "energy_above_hull_meV_per_atom": 41, "magnetic_order": "none"}, "notes_on_the_results": {"notes": ["Aligned by the mean electrostatic potential, HSE06's valence-band top lies 0.60 eV below r²SCAN+rVV10's, and its conduction-band bottom 0.41 eV above r²SCAN+rVV10's, whose gap is 0.94 eV with the supercell's settings. These values leave out spin–orbit coupling, which hardly changes the ground state's gap. Unless it is said below, a deep level stays put while those edges move, so its depth changes by that edge's shift.", "The formation energies and levels are from single points in our DFT code with r²SCAN+rVV10, at the same k-point, on the structures that VASP relaxed: the perfect cell's and the defect's at charges of +1 and 0. The elements' energies are our DFT code's too, as the chemical potentials are. The structures, the spins, the orbitals that decide which states count and the band masses are VASP's. So are r²SCAN's own gap and band edges above.", "The level (+1/0) is shallow: no deeper state of its electron was found by a search that began in PBEsol, and a hydrogen-like model with a calculated band mass of 0.41 free-electron masses binds it by roughly 0.099 eV.", "At a charge of +1, it has 1 Li at 1.74 Å, where O had 1 Li at 1.77 Å.", "These energies put the crystal 41 meV per atom above its competing phases of other formulas, so it is taken as level with them, which narrows the chemical potentials' range or fixes them.", "At a charge of −1 the extra electrons spread widely from each of the search's usual starting structures that settled in PBEsol, whose conduction band lies too low. So three distorted starting structures were relaxed again at a k-point where that band lies 0.52 eV higher. None gave a settled structure with those electrons localised in the gap. A DX centre isn't ruled out.", "F₂ and O₂ are taken as no richer than at 1000 K and 1 bar, and all else is at 0 K. With the Fermi level less than 0.99 eV above the valence-band top its energy is below zero, so it would form until it had pushed the Fermi level back."]}, "run_times": {"this_property": ["Our DFT code, r²SCAN single point, 2 runs (9 atoms): 4 s (36 k-points) and 12 s (128 k-points) on 4 vCPUs.", "Our DFT code, r²SCAN single point with band energies, 3 runs (9 atoms): from 4 s (36 k-points, bands at 13 k-points) to 14 s (64 k-points, bands at 4 k-points) on 4 vCPUs, summing to 32 s.", "Our DFT code, HSE06 single point with band energies (9 atoms, 75 k-points, bands at 1 k-point): 70 s on 16 vCPUs (Intel Xeon).", "Our DFT code, r²SCAN DFPT Γ-point phonons, permittivity and Born charges with their ground state (9 atoms, 72 k-points, further k-points of its own for the field's response): 58 s on 16 vCPUs (AMD EPYC).", "pydefect, finite-size charge corrections, 8 runs: 2 to 3 s each on 4 vCPUs (AMD EPYC), summing to 18 s.", "Our DFT code, r²SCAN+rVV10 single point, 3 runs (54 atoms, 1 k-point): from 41 s (charged cell) to 72 s (spin-polarised) on 4 vCPUs (Intel Xeon), summing to 3.0 min.", "Our DFT code, r²SCAN+rVV10 single point with band energies (9 atoms, 64 k-points, bands at 4 k-points): 22 s on 4 vCPUs (Intel Xeon).", "Its runs, timed or not, include those on the perfect crystal, and any on an element, but not those behind its hull of competing phases."]}}